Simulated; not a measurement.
{"material": "PtTe₂ on AlGaSb₂(001)", "family": "metallic compounds on III–V and II–VI semiconductors", "design": {"semiconductor": "AlGaSb2", "face": "(001)", "contact": "PtTe2"}, "name": "PtTe₂ on AlGaSb₂(001)", "semiconductor": "AlGaSb2", "semiconductor_face": "(001)", "contact": "PtTe2", "contact_structure": "relaxed from COD 1537197", "contact_space_group": "P-3m1", "spin": "none, so any magnetic order is left out", "terminating_element": null, "segregated_element": null, "method": "Periodic cells of alternating semiconductor and contact, each with two interfaces and its own orientation of the contact, which takes the strain. The learned potential PET-MAD chose each cell's endings and arrangement. Our DFT code then relaxed all but the semiconductor's middle in r²SCAN (with that build's own PAW datasets, at 570 eV). That build's own runs of the bulk crystals set its energies and levels against tables of the crystals' lattices, energies of formation and HSE06 band edges. Those tables and the comparison with measurements were made beforehand, with older builds of our DFT code. The potential searched each cell twice, on slabs with 6 and with 12 Å of the contact, and the first structure was kept unless the second was over 0.02 J/m² lower by that potential. A barrier joins r²SCAN's Fermi level to the bulk's HSE06 band edges through the electrostatic potential in that middle, with spin–orbit coupling in the valence edge. It and the interface energy are means of the cell's two interfaces. The interface energy is against the bulk semiconductor and the strained contact, whose strain energy is the learned potential's, at the chemical potentials given, which are in the middle of any range that is left free, and against the pure element for any added atoms. That with no reservoir has each cell at the potentials that favour it least, of those that the two crystals allow with the difference between the two mixed elements held as given. A relaxation has settled once its forces are under 0.12 eV/Å and the next step promises under 0.03 eV, or once they are under 0.35 eV/Å and two steps have gained under 0.03 eV.", "check_against_measurements": {"summary": "This method failed its comparison with measurements on such contacts. Against 47 published barriers of cleanly laid contacts on III–V crystals, nearly all pure metals and two on an antimony-covered face, it was 0.30 eV off (root mean square), and 0.19 eV too low on average. The difference between two contacts on one crystal was 0.22 eV off, which is worse than the 0.17 eV of predicting none, though the difference between two semiconductors under one metal did beat that. These compounds, the ordered alloys and interface energies are unchecked. So these values are this method's, and aren't known to be a real contact's.", "properties": {}}, "notes": ["every interface is clean and at 0 K; the search lets the outer 3 to 4 Å of each crystal mix, which for a reactive metal can take up most or all of the contact, as that may be only 11 Å thick", "the search is short and can miss the lowest arrangement, and the barriers have no image lowering or band bending", "the k-mesh is shifted to leave out the zone's centre, so states at a band's very edge aren't sampled; a negative barrier means that the Fermi level lies in the band, and its size is rough", "VASP supplied the band edges' small steps from the k-mesh to the true extrema, and the spin–orbit shift", "the two mixed elements' chemical potentials differ as the energies of formation of AlSb and GaSb do, or as nearly as the contact allows", "AlGaSb₂ is an ordered crystal, which stands for the alloy with equal parts", "a parent compound's calculated gap is 0.2 to 0.4 eV too narrow, so this crystal's is probably narrower than the real alloy's"], "caution": "Some of these results are doubtful; see the notes after them.", "electron_barrier_eV": 0.44, "hole_barrier_eV": 0.41, "hse06_band_gap_eV": 0.85, "interface_energy_J_per_m2": 0.32, "interface_energy_with_no_reservoir_J_per_m2": 0.49, "values_are": "means over the cells", "cells_without_a_result": 0, "barrier_standard_error_eV": 0.23, "barrier_standard_error_is": "from these cells' scatter", "chemical_potentials_against_the_elements_eV": {"Al": -0.3, "Ga": -0.23, "Sb": -0.23, "Pt": -0.64, "Te": -0.32}, "cells": [{"contact_face": "(10-11)", "contact_strains_percent": [1.5, -5.6], "area_angstrom2": 76.0, "formula": "Al19Ga17Pt14Sb32Te30", "electron_barrier_eV": 0.21, "hole_barrier_eV": 0.64, "interface_energy_J_per_m2": 0.28, "k_mesh": [4, 4, 1], "largest_force_eV_per_angstrom": 0.047, "relaxation_settled": true, "thickest_mixed_layer_angstrom": 3.4, "contact_atoms": 44, "contact_atoms_over_3.6_angstrom_from_the_semiconductors": 21, "structure_from_the_learned_potential": {"lattice_angstrom": [[8.716, 0.0, 0.0], [0.0, 8.716, 0.0], [-1.456, 1.814, 41.043]], "species": ["Pt", "Pt", "Pt", "Te", "Ga", "Te", "Te", "Te", "Te", "Al", "Pt", "Te", "Al", "Pt", "Al", "Te", "Al", "Sb", "Sb", "Sb", "Sb", "Ga", "Ga", "Ga", "Ga", "Sb", "Sb", "Sb", "Sb", "Al", "Al", "Al", "Al", "Sb", "Sb", "Sb", "Sb", "Ga", "Ga", "Ga", "Ga", "Sb", "Sb", "Sb", "Sb", "Al", "Al", "Al", "Al", "Sb", "Sb", "Sb", "Sb", "Ga", "Ga", "Ga", "Ga", "Sb", "Sb", "Sb", "Sb", "Al", "Al", "Al", "Al", "Sb", "Sb", "Sb", "Sb", "Ga", "Ga", "Ga", "Ga", "Sb", "Sb", "Sb", "Sb", "Te", "Al", "Al", "Te", "Te", "Al", "Te", "Te", "Pt", "Pt", "Pt", "Te", "Te", "Te", "Te", "Te", "Te", "Pt", "Pt", "Pt", "Te", "Te", "Te", "Te", "Te", "Te", "Pt", "Pt", "Pt", "Te", "Te", "Te", "Te", "Te", "Te"], "cartesian_positions_angstrom": [[2.01, 1.66, -15.53], [7.799, 4.597, -15.447], [4.878, 7.436, -15.357], [0.98, 6.199, -14.289], [2.933, 8.476, -14.242], [6.495, 0.481, -14.143], [0.134, 2.649, -13.901], [3.643, 3.105, -13.894], [5.797, 5.559, -13.58], [8.072, 7.628, -12.745], [1.703, 4.354, -12.377], [1.802, 8.676, -11.77], [8.235, 4.61, -11.457], [6.737, 6.395, -11.157], [2.317, 2.551, -10.901], [6.816, 2.262, -10.863], [2.195, 6.122, -10.728], [4.539, 6.491, -9.464], [8.635, 6.57, -9.238], [4.384, 2.239, -9.18], [0.276, 2.214, -9.018], [-0.018, -0.036, -7.629], [-0.029, 4.464, -7.624], [4.375, -0.114, -7.792], [4.393, 4.485, -7.721], [6.537, 8.716, -6.152], [6.537, 4.358, -6.152], [2.179, 0.0, -6.152], [2.179, 4.358, -6.152], [6.537, 6.537, -4.608], [6.537, 2.179, -4.608], [2.179, 6.537, -4.608], [2.179, 2.179, -4.608], [8.716, 6.537, -3.064], [0.0, 2.179, -3.064], [4.358, 6.537, -3.064], [4.358, 2.179, -3.064], [0.0, 0.0, -1.532], [0.0, 4.358, -1.532], [4.358, 0.0, -1.532], [4.358, 4.358, -1.532], [6.537, 8.716, 0.0], [6.537, 4.358, 0.0], [2.179, 0.0, 0.0], [2.179, 4.358, 0.0], [6.537, 6.537, 1.544], [6.537, 2.179, 1.544], [2.179, 6.537, 1.544], [2.179, 2.179, 1.544], [8.716, 6.537, 3.088], [0.0, 2.179, 3.088], [4.358, 6.537, 3.088], [4.358, 2.179, 3.088], [0.0, 0.0, 4.62], [0.0, 4.358, 4.62], [4.358, 0.0, 4.62], [4.358, 4.358, 4.62], [6.537, 8.716, 6.152], [6.537, 4.358, 6.152], [2.179, 0.0, 6.152], [2.179, 4.358, 6.152], [6.544, 6.544, 7.623], [6.535, 2.165, 7.777], [2.171, 6.554, 7.587], [2.175, 2.154, 7.772], [4.331, 6.577, 9.055], [0.026, 6.608, 9.091], [4.345, 2.116, 9.404], [0.005, 2.121, 9.428], [0.04, 4.494, 10.66], [4.251, 4.486, 10.648], [4.426, 8.531, 10.881], [8.656, 8.552, 10.95], [6.502, 4.991, 11.934], [2.154, 4.992, 12.24], [2.214, 7.908, 12.366], [6.509, 7.904, 12.468], [4.227, 2.089, 13.869], [6.485, 3.754, 14.255], [2.612, 4.001, 14.771], [8.258, 1.961, 14.9], [8.464, 5.729, 15.001], [6.286, 0.022, 15.252], [2.301, 8.017, 15.262], [4.874, 5.342, 15.479], [4.211, 0.891, 16.284], [0.947, 3.869, 16.515], [6.752, 6.845, 16.731], [5.592, 2.649, 17.833], [2.529, 5.545, 17.918], [8.47, 8.432, 17.986], [2.177, 2.049, 18.015], [4.924, 7.961, 18.292], [7.837, 4.853, 18.447], [6.626, 0.853, 19.617], [0.786, 6.602, 19.663], [3.715, 3.71, 19.515], [2.492, 8.315, 20.886], [5.388, 5.408, 20.818], [8.316, 2.518, 20.879], [4.805, 1.95, 21.272], [7.702, 7.751, 21.361], [1.943, 4.796, 21.313], [0.708, 0.7, 22.599], [3.614, 6.51, 22.569], [6.485, 3.641, 22.558], [5.258, 8.192, 23.91], [8.137, 5.358, 23.811], [2.391, 2.35, 23.91], [7.582, 1.816, 24.235], [1.822, 7.565, 24.299], [4.694, 4.742, 24.293]]}, "structure_relaxed_in_r2scan": {"lattice_angstrom": [[8.716, 0.0, 0.0], [0.0, 8.716, 0.0], [-1.413, 1.858, 41.0]], "species": ["Pt", "Pt", "Pt", "Te", "Ga", "Te", "Te", "Te", "Te", "Al", "Pt", "Te", "Al", "Pt", "Al", "Te", "Al", "Sb", "Sb", "Sb", "Sb", "Ga", "Ga", "Ga", "Ga", "Sb", "Sb", "Sb", "Sb", "Al", "Al", "Al", "Al", "Sb", "Sb", "Sb", "Sb", "Ga", "Ga", "Ga", "Ga", "Sb", "Sb", "Sb", "Sb", "Al", "Al", "Al", "Al", "Sb", "Sb", "Sb", "Sb", "Ga", "Ga", "Ga", "Ga", "Sb", "Sb", "Sb", "Sb", "Al", "Al", "Al", "Al", "Sb", "Sb", "Sb", "Sb", "Ga", "Ga", "Ga", "Ga", "Sb", "Sb", "Sb", "Sb", "Te", "Al", "Al", "Te", "Te", "Al", "Te", "Te", "Pt", "Pt", "Pt", "Te", "Te", "Te", "Te", "Te", "Te", "Pt", "Pt", "Pt", "Te", "Te", "Te", "Te", "Te", "Te", "Pt", "Pt", "Pt", "Te", "Te", "Te", "Te", "Te", "Te"], "cartesian_positions_angstrom": [[1.952, 1.623, -15.521], [7.759, 4.562, -15.442], [4.858, 7.414, -15.348], [0.944, 6.17, -14.33], [2.944, 8.491, -14.214], [6.492, 0.458, -14.144], [0.098, 2.641, -13.888], [3.609, 3.051, -13.939], [5.779, 5.558, -13.579], [8.096, 7.61, -12.773], [1.699, 4.335, -12.393], [1.846, 8.638, -11.766], [8.253, 4.632, -11.488], [6.769, 6.407, -11.145], [2.296, 2.542, -10.928], [6.778, 2.289, -10.833], [2.225, 6.052, -10.736], [4.548, 6.496, -9.467], [8.689, 6.57, -9.247], [4.341, 2.243, -9.154], [0.261, 2.221, -9.025], [-0.018, -0.043, -7.639], [-0.024, 4.473, -7.631], [4.375, -0.126, -7.786], [4.39, 4.501, -7.716], [6.537, 8.716, -6.152], [6.537, 4.358, -6.152], [2.179, 0.0, -6.152], [2.179, 4.358, -6.152], [6.537, 6.537, -4.608], [6.537, 2.179, -4.608], [2.179, 6.537, -4.608], [2.179, 2.179, -4.608], [8.716, 6.537, -3.064], [0.0, 2.179, -3.064], [4.358, 6.537, -3.064], [4.358, 2.179, -3.064], [0.0, 0.0, -1.532], [0.0, 4.358, -1.532], [4.358, 0.0, -1.532], [4.358, 4.358, -1.532], [6.537, 8.716, 0.0], [6.537, 4.358, 0.0], [2.179, 0.0, 0.0], [2.179, 4.358, 0.0], [6.537, 6.537, 1.544], [6.537, 2.179, 1.544], [2.179, 6.537, 1.544], [2.179, 2.179, 1.544], [8.716, 6.537, 3.088], [0.0, 2.179, 3.088], [4.358, 6.537, 3.088], [4.358, 2.179, 3.088], [0.0, 0.0, 4.62], [0.0, 4.358, 4.62], [4.358, 0.0, 4.62], [4.358, 4.358, 4.62], [6.537, 8.716, 6.152], [6.537, 4.358, 6.152], [2.179, 0.0, 6.152], [2.179, 4.358, 6.152], [6.546, 6.544, 7.644], [6.536, 2.162, 7.793], [2.165, 6.558, 7.605], [2.169, 2.149, 7.786], [4.326, 6.581, 9.071], [0.026, 6.608, 9.123], [4.342, 2.103, 9.409], [0.001, 2.114, 9.44], [0.029, 4.49, 10.685], [4.244, 4.478, 10.647], [4.43, 8.524, 10.904], [8.654, 8.545, 10.984], [6.478, 4.981, 11.951], [2.159, 4.994, 12.257], [2.229, 7.893, 12.379], [6.502, 7.869, 12.489], [4.245, 2.088, 13.87], [6.529, 3.779, 14.286], [2.625, 3.98, 14.782], [8.262, 1.954, 14.912], [8.476, 5.747, 15.016], [6.282, 0.017, 15.285], [2.37, 8.004, 15.232], [4.896, 5.265, 15.6], [4.224, 0.908, 16.29], [0.964, 3.904, 16.524], [6.78, 6.851, 16.749], [5.582, 2.673, 17.853], [2.51, 5.572, 17.941], [8.477, 8.431, 18.024], [2.164, 2.074, 18.01], [4.951, 7.969, 18.278], [7.841, 4.813, 18.487], [6.62, 0.862, 19.635], [0.774, 6.596, 19.705], [3.716, 3.718, 19.524], [2.489, 8.32, 20.9], [5.386, 5.428, 20.806], [8.308, 2.53, 20.872], [4.798, 1.955, 21.256], [7.69, 7.738, 21.39], [1.929, 4.784, 21.321], [0.704, 0.695, 22.597], [3.607, 6.506, 22.552], [6.476, 3.647, 22.535], [5.268, 8.195, 23.86], [8.118, 5.392, 23.784], [2.383, 2.351, 23.896], [7.575, 1.833, 24.213], [1.838, 7.563, 24.287], [4.687, 4.734, 24.268]]}}, {"contact_face": "(01-11)", "contact_strains_percent": [1.5, -5.6], "area_angstrom2": 76.0, "formula": "Al20Ga16Pt13Sb32Te28", "electron_barrier_eV": 0.67, "hole_barrier_eV": 0.18, "interface_energy_J_per_m2": 0.37, "rough_electron_barriers_at_the_semiconductors_upper_and_lower_faces_from_the_field_in_its_middle_eV": [0.88, 0.45], "k_mesh": [4, 4, 1], "largest_force_eV_per_angstrom": 0.077, "relaxation_settled": true, "thickest_mixed_layer_angstrom": 0.0, "contact_atoms": 41, "contact_atoms_over_3.6_angstrom_from_the_semiconductors": 27, "structure_from_the_learned_potential": {"lattice_angstrom": [[8.716, 0.0, 0.0], [0.0, 8.716, 0.0], [-2.739, 1.858, 40.167]], "species": ["Te", "Te", "Te", "Te", "Te", "Te", "Pt", "Pt", "Te", "Te", "Pt", "Te", "Al", "Al", "Al", "Al", "Sb", "Sb", "Sb", "Sb", "Ga", "Ga", "Ga", "Ga", "Sb", "Sb", "Sb", "Sb", "Al", "Al", "Al", "Al", "Sb", "Sb", "Sb", "Sb", "Ga", "Ga", "Ga", "Ga", "Sb", "Sb", "Sb", "Sb", "Al", "Al", "Al", "Al", "Sb", "Sb", "Sb", "Sb", "Ga", "Ga", "Ga", "Ga", "Sb", "Sb", "Sb", "Sb", "Al", "Al", "Al", "Al", "Sb", "Sb", "Sb", "Sb", "Ga", "Ga", "Ga", "Ga", "Sb", "Sb", "Sb", "Sb", "Al", "Al", "Al", "Al", "Te", "Te", "Te", "Pt", "Te", "Te", "Pt", "Pt", "Pt", "Te", "Te", "Te", "Te", "Te", "Te", "Te", "Te", "Pt", "Pt", "Pt", "Te", "Te", "Te", "Te", "Te", "Te", "Pt", "Pt", "Pt"], "cartesian_positions_angstrom": [[8.224, 2.952, -15.943], [5.26, 5.9, -15.858], [2.412, 0.01, -15.568], [5.464, 3.293, -13.354], [8.465, 0.252, -13.176], [2.72, 6.013, -13.007], [5.41, 5.919, -13.026], [8.075, 2.902, -12.962], [8.029, 5.545, -12.865], [2.05, 2.859, -12.842], [2.411, 0.071, -12.619], [5.21, 8.608, -12.495], [6.784, 1.918, -11.051], [6.25, 6.583, -10.803], [2.133, 7.212, -10.679], [2.316, 1.569, -10.585], [8.58, 6.635, -9.326], [4.572, 2.189, -9.325], [0.06, 2.067, -9.22], [4.226, 6.562, -9.109], [-0.026, -0.037, -7.636], [0.004, 4.379, -7.772], [4.396, 0.067, -7.684], [4.344, 4.311, -7.689], [6.537, 8.716, -6.152], [6.537, 4.358, -6.152], [2.179, 0.0, -6.152], [2.179, 4.358, -6.152], [6.537, 6.537, -4.608], [6.537, 2.179, -4.608], [2.179, 6.537, -4.608], [2.179, 2.179, -4.608], [8.716, 6.537, -3.064], [0.0, 2.179, -3.064], [4.358, 6.537, -3.064], [4.358, 2.179, -3.064], [0.0, 0.0, -1.532], [0.0, 4.358, -1.532], [4.358, 0.0, -1.532], [4.358, 4.358, -1.532], [6.537, 8.716, 0.0], [6.537, 4.358, 0.0], [2.179, 0.0, 0.0], [2.179, 4.358, 0.0], [6.537, 6.537, 1.544], [6.537, 2.179, 1.544], [2.179, 6.537, 1.544], [2.179, 2.179, 1.544], [8.716, 6.537, 3.088], [0.0, 2.179, 3.088], [4.358, 6.537, 3.088], [4.358, 2.179, 3.088], [0.0, 0.0, 4.62], [0.0, 4.358, 4.62], [4.358, 0.0, 4.62], [4.358, 4.358, 4.62], [6.537, 8.716, 6.152], [6.537, 4.358, 6.152], [2.179, 0.0, 6.152], [2.179, 4.358, 6.152], [6.521, 6.544, 7.687], [6.538, 2.173, 7.705], [2.191, 6.548, 7.694], [2.156, 2.165, 7.703], [8.71, 6.602, 9.199], [4.362, 6.542, 9.24], [4.345, 2.142, 9.226], [8.706, 2.136, 9.27], [0.053, 4.407, 10.667], [4.38, 4.328, 10.746], [4.343, 8.709, 10.826], [8.653, 8.688, 10.903], [6.623, 4.317, 12.169], [2.18, 4.439, 12.235], [2.174, 8.667, 12.381], [6.448, 8.586, 12.474], [2.169, 2.268, 13.759], [6.626, 2.209, 13.794], [6.301, 6.249, 13.982], [2.27, 6.451, 14.054], [4.411, 2.972, 15.138], [8.624, 6.429, 15.301], [0.065, 2.193, 15.399], [4.338, 5.631, 15.394], [3.827, 8.166, 15.678], [3.285, 5.474, 17.917], [3.071, 8.161, 18.279], [5.884, 5.253, 18.296], [0.115, 2.357, 18.273], [6.145, 2.625, 18.229], [0.384, 8.386, 18.25], [2.819, 2.149, 18.502], [5.746, 7.886, 18.492], [8.537, 5.043, 18.445], [3.16, 8.275, 20.984], [6.033, 5.38, 21.093], [0.243, 2.503, 20.948], [2.929, 2.259, 21.185], [5.856, 8.068, 21.192], [8.721, 5.17, 21.151], [2.692, 4.953, 21.386], [5.643, 2.037, 21.408], [8.552, 7.875, 21.289], [3.05, 2.35, 23.877], [5.959, 8.182, 23.899], [8.822, 5.321, 23.845], [2.788, 5.054, 24.08], [5.721, 2.125, 24.196], [8.594, 7.96, 24.129]]}, "structure_relaxed_in_r2scan": {"lattice_angstrom": [[8.716, 0.0, 0.0], [0.0, 8.716, 0.0], [-2.649, 1.864, 40.228]], "species": ["Te", "Te", "Te", "Te", "Te", "Te", "Pt", "Pt", "Te", "Te", "Pt", "Te", "Al", "Al", "Al", "Al", "Sb", "Sb", "Sb", "Sb", "Ga", "Ga", "Ga", "Ga", "Sb", "Sb", "Sb", "Sb", "Al", "Al", "Al", "Al", "Sb", "Sb", "Sb", "Sb", "Ga", "Ga", "Ga", "Ga", "Sb", "Sb", "Sb", "Sb", "Al", "Al", "Al", "Al", "Sb", "Sb", "Sb", "Sb", "Ga", "Ga", "Ga", "Ga", "Sb", "Sb", "Sb", "Sb", "Al", "Al", "Al", "Al", "Sb", "Sb", "Sb", "Sb", "Ga", "Ga", "Ga", "Ga", "Sb", "Sb", "Sb", "Sb", "Al", "Al", "Al", "Al", "Te", "Te", "Te", "Pt", "Te", "Te", "Pt", "Pt", "Pt", "Te", "Te", "Te", "Te", "Te", "Te", "Te", "Te", "Pt", "Pt", "Pt", "Te", "Te", "Te", "Te", "Te", "Te", "Pt", "Pt", "Pt"], "cartesian_positions_angstrom": [[8.222, 2.937, -15.98], [5.242, 5.895, -15.906], [2.376, -0.025, -15.58], [5.451, 3.273, -13.37], [8.375, 0.223, -13.206], [2.705, 5.994, -12.967], [5.406, 5.907, -13.052], [8.041, 2.874, -12.981], [8.023, 5.513, -12.892], [2.013, 2.8, -12.84], [2.38, 0.034, -12.713], [5.203, 8.592, -12.59], [6.808, 1.947, -11.027], [6.244, 6.543, -10.826], [2.13, 7.213, -10.682], [2.323, 1.512, -10.599], [8.57, 6.642, -9.33], [4.573, 2.188, -9.337], [0.082, 2.054, -9.202], [4.226, 6.587, -9.115], [-0.025, -0.048, -7.622], [0.009, 4.383, -7.767], [4.402, 0.076, -7.668], [4.342, 4.327, -7.694], [6.537, 8.716, -6.152], [6.537, 4.358, -6.152], [2.179, 0.0, -6.152], [2.179, 4.358, -6.152], [6.537, 6.537, -4.608], [6.537, 2.179, -4.608], [2.179, 6.537, -4.608], [2.179, 2.179, -4.608], [8.716, 6.537, -3.064], [0.0, 2.179, -3.064], [4.358, 6.537, -3.064], [4.358, 2.179, -3.064], [0.0, 0.0, -1.532], [0.0, 4.358, -1.532], [4.358, 0.0, -1.532], [4.358, 4.358, -1.532], [6.537, 8.716, 0.0], [6.537, 4.358, 0.0], [2.179, 0.0, 0.0], [2.179, 4.358, 0.0], [6.537, 6.537, 1.544], [6.537, 2.179, 1.544], [2.179, 6.537, 1.544], [2.179, 2.179, 1.544], [8.716, 6.537, 3.088], [0.0, 2.179, 3.088], [4.358, 6.537, 3.088], [4.358, 2.179, 3.088], [0.0, 0.0, 4.62], [0.0, 4.358, 4.62], [4.358, 0.0, 4.62], [4.358, 4.358, 4.62], [6.537, 8.716, 6.152], [6.537, 4.358, 6.152], [2.179, 0.0, 6.152], [2.179, 4.358, 6.152], [6.505, 6.546, 7.696], [6.522, 2.177, 7.708], [2.18, 6.549, 7.706], [2.143, 2.167, 7.709], [8.689, 6.614, 9.209], [4.347, 6.552, 9.269], [4.328, 2.164, 9.235], [8.684, 2.153, 9.276], [0.004, 4.425, 10.671], [4.343, 4.336, 10.763], [4.313, 8.739, 10.823], [8.618, 8.706, 10.886], [6.58, 4.343, 12.195], [2.129, 4.458, 12.235], [2.126, 8.706, 12.354], [6.417, 8.634, 12.462], [2.133, 2.292, 13.753], [6.582, 2.237, 13.824], [6.202, 6.321, 13.96], [2.197, 6.518, 14.001], [4.348, 2.973, 15.145], [8.552, 6.376, 15.273], [0.047, 2.098, 15.431], [4.239, 5.644, 15.332], [3.753, 8.146, 15.688], [3.376, 5.44, 18.006], [3.152, 8.129, 18.321], [5.985, 5.217, 18.418], [0.185, 2.326, 18.294], [6.19, 2.587, 18.252], [0.44, 8.308, 18.23], [2.923, 2.14, 18.5], [5.845, 7.877, 18.533], [8.641, 5.046, 18.472], [3.209, 8.245, 21.013], [6.095, 5.327, 21.161], [0.308, 2.463, 20.936], [2.995, 2.239, 21.199], [5.912, 8.032, 21.233], [8.8, 5.144, 21.187], [2.777, 4.949, 21.388], [5.71, 2.019, 21.448], [8.625, 7.856, 21.299], [3.087, 2.32, 23.896], [5.996, 8.126, 23.94], [8.883, 5.282, 23.877], [2.856, 5.044, 24.098], [5.759, 2.088, 24.228], [8.655, 7.927, 24.136]]}}], "notes_on_the_results": {"notes": ["in 1 of its 2 cells the two crystals have mixed, so the interface isn't abrupt: the barrier there is that of the mixed layer found, and not of the contact's own crystal and face, and the interface energy includes the heat of that reaction, as far as this thin cell and short search let it go", "the search could add or remove atoms at the chemical potentials given, as if from a reservoir, and the interface energy includes what that gained; had the two crystals been their only source, with pure elements left over or the alloy's proportions shifted, the same cells would give 0.49 J/m², or less if those elements reacted in turn", "along (001) this ordered alloy is a stack of pure planes, and the search tried only three of each face's four endings, so which parent compound's layer meets the contact, and a surplus of up to a plane, may come from that limit or from only a slight preference"]}, "run_times": ["structure search with the learned potential PET-MAD, 2 runs (109 to 113 atoms): 571 to 589 s each on 16 vCPUs (AMD EPYC).", "structure search with the learned potential PET-MAD, 2 runs (109 to 112 atoms): 788 to 813 s each on 16 vCPUs (AMD EPYC).", "r²SCAN relaxation of a contact's cell in our DFT code, 2 runs (109 to 112 atoms): 190 to 551 s each on 16 vCPUs (Intel Xeon).", "r²SCAN single point of a contact's cell in our DFT code, 2 runs (109 to 112 atoms): 120 to 123 s each on 32 vCPUs (Intel Xeon).", "r²SCAN single point of the bulk semiconductor in our DFT code (4 atoms): 8 s on 16 vCPUs (Intel Xeon).", "r²SCAN single points of the bulk references in our DFT code, 5 runs (1 to 4 atoms): 3 to 25 s each on 8 vCPUs (AMD EPYC, Intel Xeon).", "r²SCAN single points of the bulk references in our DFT code, 2 runs (1 to 4 atoms): 4 to 7 s each on 16 vCPUs (AMD EPYC)."]}